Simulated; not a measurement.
{"formula": "Pr4Bi3", "space_group": "I-43d", "property": "surface energy and work function", "of": {"face": "(2 1 1)", "terminations": ["Pr, with Pr at 0.56 Å and Bi at 1.06 Å beneath it as cut", "Pr, with Bi at 1.12 Å beneath it as cut"]}, "method": {"name": "r²SCAN+rVV10 on a slab", "program": "our DFT code", "known_error": "In our r²SCAN tests on four faces of Fe and Ni, work functions were 0.25 to 1.0 eV too low, and Fe's mean surface energy matched measurement; other magnets' are untested."}, "notes": ["The slab was started in the crystal's magnetic order, and no other was tried at the face.", "The surface stress is rough: in our test on one face of a metal, it went from 0.8 to 1.9 N/m with the mesh and the thickness.", "The cut breaks 17.3 Pr–Bi (3.24 to 3.50 Å) and 8.6 Pr–Pr (3.75 Å) bonds per nm², for the two new faces together.", "The slab's two sides differ, so its energy and stress are their means, and any pair of numbers is in the order of the terminations.", "The slab is bare and stoichiometric. A learned potential (PET-OMat) chose its cut and starting positions, from which r²SCAN+rVV10 relaxed it, with its middle held. A reconstruction may have been missed, and no other thickness was tried.", "The values leave out spin–orbit coupling.", "The remaining notes are on the crystal's structure and ground state.", "Pr is calculated as trivalent, with its 4f electrons held in the core, so their moment and levels are left out. Its PAW file is pslibrary's, regenerated with an added f projector that was set by agreement with VASP.", "The ground state's values with spin–orbit coupling are our DFT code's without it, plus the changes that VASP finds in r²SCAN, since our DFT code can't add it with our PAW files that hold 4f electrons in the core."], "caution": "The crystal's structure or ground state is in some doubt; see the notes after the results.", "values": {"mean_surface_energy_J_per_m2": 0.99, "work_function_eV": [2.6, 2.4], "mean_tensile_surface_stress_averaged_over_directions_N_per_m": 0.3, "outer_atoms_move_out_from_slab_middle_A": [{"Pr": -0.26}, {"Pr": -0.36}]}, "structure": {"cell": {"a": 9.72}, "sites": [["Pr", "16c", 0.0708, 0.0708, 0.0708], ["Bi", "12a", 0.375, 0, 0.25]], "relaxed_in": "r²SCAN+rVV10", "starting_structure": "a calculated one from the Materials Project", "slab": {"atoms": 42, "thickness_A": 11.9, "surface_cell": {"a": 8.42, "b": 13.75, "gamma": 90.0}}}, "ground_state": {"method": "r²SCAN+rVV10", "program": "our DFT code", "energy_above_hull_meV_per_atom": 23, "magnetic_order_without_4f_moments": "ferromagnetic"}, "notes_on_the_results": {"notes": ["Another cut of this face gives 1.0 J/m², as the mean of its two sides.", "The remaining notes are on the crystal's structure and ground state.", "DFT often gives a metal weak moments, outside its 4f shells, that the real one lacks, so this one's may not be real. In the real crystal, ordered 4f spins can induce such weak moments, and set their order."]}, "run_times": {"this_property": ["The learned potential PET-OMat, first guess at the structure, which DFT may not use (14 atoms): 11 s on 4 vCPUs (Intel Xeon).", "The learned potential PET-OMat, screening and relaxations of candidate slabs, 3 runs (at most 96 atoms): from 50 s (1 face) to 1.9 min (8 faces) on 16 vCPUs (AMD EPYC), summing to 3.9 min.", "Our DFT code, r²SCAN+rVV10 relaxation in a fixed cell, 5 runs (spin-polarised, cell with vacuum): from 3.3 min (28 atoms, 25 k-points, 6 steps) to 19 min (42 atoms, 16 k-points, 5 steps) on 16 vCPUs, summing to 41 min.", "Our DFT code, r²SCAN+rVV10 relaxation in a fixed cell, 3 runs (spin-polarised, cell with vacuum): from 7.1 min (84 atoms, 8 k-points, 6 steps) to 22 min (84 atoms, 9 k-points, 6 steps) on 32 vCPUs, summing to 38 min.", "Our DFT code, r²SCAN+rVV10 single point, 13 runs (spin-polarised): from 2.7 min (14 atoms, 504 k-points) to 17 min (42 atoms, 36 k-points, cell with vacuum) on 16 vCPUs, summing to 1.8 h.", "Our DFT code, r²SCAN+rVV10 single point, 3 runs (84 atoms, spin-polarised, cell with vacuum): from 6.3 min (18 k-points) to 11 min (16 k-points) on 32 vCPUs, summing to 23 min.", "Together these used 74 vCPU-hours.", "These runs were for 8 cuts of its faces together."]}}